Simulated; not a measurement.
{"material": "Pm-3m LaCd(111) on Fddd TiSi₂(001)", "family": "joints between two conductors", "design": {"substrate": "TiSi2", "film": "LaCd", "fit": 1}, "method": "One abrupt interface between two stoichiometric slabs in vacuum, at 0 K, with the film strained to the substrate. Indices are on the axes of each space group's standard setting. Each crystal was relaxed beforehand in r²SCAN+rVV10 in VASP. The learned potential PET-MAD ranked its faces and endings, and with D3 chose the arrangement, and but for magnetic metals and some other magnets set the film's thinning and inner displacements and each slab's far face, which DFT holds as they are. r²SCAN+rVV10 in our DFT code (PAW, 480 eV, dipole correction) relaxed up to 6 Å on each side of the interface, and the same atoms of each slab alone, for up to three pairs of endings. The values are those of the pair with the highest work of separation less the cost of its two cuts, which is the potential's less what the bare slabs gain in DFT.", "check_against_measurements": {"summary": "The works were compared with published values for 30 pairs. The 6 pairs of solid elements, whose values rest on estimated surface energies, were 0.27 J/m² off (root mean square), but the 24 of a metal on a carbide, nitride or boride, mostly measured as liquid drops and then raised by 28% (the median by which the solid metals' calculated surface energies exceed their liquids' measured surface tensions), were 1.3 J/m² too high on average, and their differences hardly beat predicting none (1.15 against 1.26 J/m²). The work functions of 41 faces, nearly all of elements, were 0.31 eV off, and 0.11 eV too low on average. Works between other compounds, and the distance, are unchecked. About a fifth of the library was added after this comparison: most of its magnets, ordered alloys and semimetals, every crystal of over 24 atoms, and those with Pr, Nd or a noble gas.", "properties": {"work of separation": {"bar": "missed, with an error in a change of 1.18 J/m², against a bar of 0.45 and 1.44 for predicting no change", "least_change_taken_as_resolved": "1.45 J/m²"}, "contact potential": {"bar": "missed, with an error in a change of 0.41 eV, against a bar of 0.30 and 0.82 for predicting no change", "least_change_taken_as_resolved": "0.45 eV"}}}, "warnings": ["Nothing tests how far the two crystals would react in time, or whether this interface could be grown. Other faces, endings or oxygen contents can give very different values."], "caution": "Some of these results are doubtful; see the notes after them.", "substrate": {"formula": "TiSi2", "space_group": "Fddd", "lattice_lengths_A": [4.777, 8.226, 8.508], "face": "(001)", "cells_in_the_ending": 1, "outer_planes_before_relaxing": "TiSi₂, TiSi₂ at 2.1 Å", "on_the_relaxed_bare_face": "each element's outermost atom lies at a depth of 0.0 Å for Ti and 0.0 Å for Si", "bare_work_function_eV": 3.62}, "film": {"formula": "LaCd", "space_group": "Pm-3m", "lattice_lengths_A": [3.905, 3.905, 3.905], "face": "(111)", "cells_in_the_ending": 1, "outer_planes_before_relaxing": "La, Cd at 1.1 Å, La at 2.3 Å", "on_the_relaxed_bare_face": "each element's outermost atom lies at a depth of 0.0 Å for La and 0.8 Å for Cd", "note": "The lattice lengths are the unstrained crystal's, and the bare levels the strained film's.", "bare_work_function_eV": 2.51}, "fit": "3 cells of LaCd(111) on 4 of TiSi₂(001), with [11-2] along [110], in 78.6 Å² and 108 atoms; the film is strained by −0.1% and −0.7% in the plane and +0.5% along its normal", "values": {"work_of_separation_J_per_m2": 2.23, "shortest_distance_across_A": 2.69, "contact_potential_eV": -1.12}, "standard_errors": {}, "definitions": {"work_of_separation_J_per_m2": "The energy to part the interface into two relaxed slabs, with the film still strained.", "shortest_distance_across_A": "The shortest distance between an atom of the substrate and one of the film.", "contact_potential_eV": "The film's work function less the substrate's, on the bare faces that join."}, "search": ["the learned potential PET-MAD, with D3's dispersion, relaxed 32 placings of 2 pairs of endings, and has a work of separation of 2.35 J/m² for this one", "TiSi₂ ends, before relaxing and in one cell of its face, in TiSi₂, TiSi₂ at 2.1 Å", "LaCd ends, before relaxing and in one cell of its face, in La, Cd at 1.1 Å, La at 2.3 Å"], "other_endings": ["in the same DFT with LaCd ending in Cd, La at 1.1 Å, Cd at 2.3 Å, which ranks 0.16 J/m² behind: contact potential −0.02 eV and work of separation 2.10 J/m², with a bare work function of 3.60 eV for LaCd and Cd–Si nearest across (its joined cell's furthest atom, of Cd, moved 0.67 Å)"], "bonding": "shortest distance across 2.69 Å (Cd–Si, the film's atom first); contacts within 1.17 times their covalent radii and 0.7 Å of both atoms' shortest: Cd–Si 2.5 per nm² at 2.69–2.79 Å, La–Si 16.5 per nm² at 2.73–3.48 Å, La–Ti 6.4 per nm² at 2.80–3.53 Å, Cd–Ti 2.5 per nm² at 3.18–3.19 Å", "structure": {"cell_A": [[9.513, 0.0, 0.0], [4.715, 8.262, 0.0], [0.0, 0.0, 38.4]], "symbols": "Ti Si Si Ti Si Si Ti Si Si Ti Si Si Ti Si Si Ti Si Si Ti Si Si Ti Si Si Ti Si Si Ti Si Si Ti Si Si Ti Si Si Ti Si Si Ti Si Si Ti Si Si Ti Si Si Ti Si Si Ti Si Si Ti Si Si Ti Si Si Ti Si Si Ti Si Si Ti Si Si Ti Si Si Cd La Cd La Cd La Cd La Cd La Cd La Cd La Cd La Cd La Cd La Cd La Cd La Cd La Cd La Cd La Cd La Cd La Cd La", "substrate_atoms": 72, "positions_from_the_learned_potential_A": [[9.47, 8.26, 6.98], [2.38, 1.49, 7.0], [4.73, 2.64, 7.0], [7.09, 8.26, 9.08], [2.33, 2.75, 9.11], [4.78, 1.38, 9.11], [3.56, 2.07, 11.22], [5.95, 3.47, 11.21], [1.16, 0.66, 11.21], [5.94, 2.07, 13.28], [3.5, 0.68, 13.3], [3.57, 3.48, 13.32], [9.44, 8.26, 15.33], [2.41, 1.37, 15.47], [4.73, 2.83, 15.36], [4.71, 4.19, 17.54], [2.39, 2.62, 17.64], [4.89, 1.52, 17.32], [7.11, 4.13, 6.98], [4.74, 5.62, 7.0], [7.09, 6.77, 7.0], [4.73, 4.13, 9.08], [4.69, 6.88, 9.11], [7.13, 5.51, 9.11], [5.91, 6.2, 11.22], [8.31, 7.6, 11.21], [3.52, 4.79, 11.21], [8.28, 6.2, 13.29], [5.89, 4.8, 13.36], [5.91, 7.61, 13.34], [7.12, 4.08, 15.52], [4.8, 5.59, 15.5], [7.06, 6.9, 15.43], [7.42, 8.23, 17.6], [4.58, 6.87, 17.76], [7.41, 5.68, 17.53], [14.22, 8.26, 6.98], [7.14, 1.49, 7.0], [9.49, 2.64, 7.0], [11.85, 8.26, 9.08], [7.09, 2.75, 9.11], [9.53, 1.38, 9.11], [8.31, 2.07, 11.22], [10.71, 3.47, 11.21], [5.91, 0.66, 11.21], [1.19, 2.05, 13.3], [8.33, 0.66, 13.34], [8.32, 3.46, 13.34], [9.5, 0.01, 15.54], [6.99, 1.2, 15.33], [9.62, 2.79, 15.35], [9.58, 4.11, 17.5], [7.11, 3.54, 18.54], [8.26, 2.01, 17.05], [11.87, 4.13, 6.98], [9.5, 5.62, 7.0], [11.85, 6.77, 7.0], [9.49, 4.13, 9.08], [9.45, 6.88, 9.11], [11.89, 5.51, 9.11], [10.67, 6.2, 11.22], [13.07, 7.6, 11.21], [8.27, 4.79, 11.21], [3.55, 6.2, 13.34], [10.68, 4.78, 13.31], [10.72, 7.57, 13.31], [2.37, 4.14, 15.51], [9.46, 5.42, 15.31], [11.84, 6.83, 15.51], [11.69, 8.2, 17.66], [9.66, 6.73, 17.21], [11.83, 5.51, 17.87], [3.08, 0.76, 31.42], [10.99, 3.5, 30.54], [4.65, 3.5, 29.63], [3.08, 0.75, 28.28], [10.99, 3.5, 27.22], [4.65, 3.5, 26.1], [3.08, 0.75, 24.97], [11.04, 3.42, 23.62], [4.65, 3.61, 22.92], [2.83, 0.44, 21.77], [11.06, 3.7, 20.3], [4.51, 2.46, 19.95], [12.57, 6.26, 31.42], [6.25, 0.75, 30.54], [9.42, 0.75, 29.63], [12.56, 6.25, 28.28], [6.25, 0.75, 27.22], [9.42, 0.75, 26.1], [12.57, 6.25, 24.97], [6.19, 0.77, 23.81], [9.21, 0.7, 22.77], [12.9, 6.17, 20.9], [6.81, 0.66, 20.68], [9.71, 1.15, 19.38], [7.82, 3.51, 31.42], [6.22, 6.26, 30.54], [9.4, 6.26, 29.63], [7.82, 3.5, 28.28], [6.22, 6.26, 27.22], [9.4, 6.25, 26.1], [7.82, 3.5, 24.97], [6.24, 6.28, 23.68], [9.63, 6.19, 23.03], [7.81, 3.73, 21.57], [6.26, 6.26, 19.92], [9.45, 6.42, 19.95]], "relaxed_positions_A": [[9.47, 8.26, 6.98], [2.38, 1.49, 7.0], [4.73, 2.64, 7.0], [7.09, 8.26, 9.08], [2.33, 2.75, 9.11], [4.78, 1.38, 9.11], [3.56, 2.07, 11.22], [5.95, 3.47, 11.21], [1.16, 0.66, 11.21], [5.94, 2.07, 13.3], [3.51, 0.68, 13.32], [3.58, 3.48, 13.34], [9.44, 8.25, 15.36], [2.42, 1.39, 15.53], [4.75, 2.82, 15.41], [4.77, 4.19, 17.55], [2.39, 2.66, 17.66], [4.83, 1.52, 17.37], [7.11, 4.13, 6.98], [4.74, 5.62, 7.0], [7.09, 6.77, 7.0], [4.73, 4.13, 9.08], [4.69, 6.88, 9.11], [7.13, 5.51, 9.11], [5.91, 6.2, 11.22], [8.31, 7.6, 11.21], [3.52, 4.79, 11.21], [8.29, 6.2, 13.31], [5.89, 4.8, 13.37], [5.92, 7.61, 13.36], [7.14, 4.08, 15.56], [4.79, 5.61, 15.53], [7.08, 6.88, 15.46], [7.4, 8.2, 17.65], [4.54, 6.89, 17.79], [7.36, 5.66, 17.57], [14.22, 8.26, 6.98], [7.14, 1.49, 7.0], [9.49, 2.64, 7.0], [11.85, 8.26, 9.08], [7.09, 2.75, 9.11], [9.53, 1.38, 9.11], [8.31, 2.07, 11.22], [10.71, 3.47, 11.21], [5.91, 0.66, 11.21], [1.2, 2.05, 13.32], [8.33, 0.66, 13.36], [8.33, 3.45, 13.35], [9.52, 0.03, 15.58], [6.99, 1.2, 15.37], [9.62, 2.81, 15.38], [9.58, 4.12, 17.52], [7.19, 3.53, 18.62], [8.26, 2.0, 17.08], [11.87, 4.13, 6.98], [9.5, 5.62, 7.0], [11.85, 6.77, 7.0], [9.49, 4.13, 9.08], [9.45, 6.88, 9.11], [11.89, 5.51, 9.11], [10.67, 6.2, 11.22], [13.07, 7.6, 11.21], [8.27, 4.79, 11.21], [3.55, 6.2, 13.36], [10.68, 4.79, 13.32], [10.73, 7.57, 13.33], [2.38, 4.14, 15.52], [9.49, 5.45, 15.35], [11.86, 6.82, 15.56], [11.63, 8.18, 17.73], [9.59, 6.75, 17.28], [11.86, 5.46, 17.9], [2.99, 0.78, 31.62], [10.91, 3.52, 30.74], [4.57, 3.52, 29.82], [2.99, 0.77, 28.47], [10.91, 3.53, 27.41], [4.57, 3.52, 26.29], [3.0, 0.77, 25.16], [10.91, 3.43, 24.03], [4.47, 3.56, 23.07], [2.93, 0.42, 21.92], [10.96, 3.54, 20.91], [4.51, 2.72, 19.92], [12.48, 6.29, 31.62], [6.17, 0.77, 30.74], [9.34, 0.77, 29.82], [12.48, 6.28, 28.47], [6.17, 0.77, 27.41], [9.34, 0.77, 26.29], [12.48, 6.28, 25.16], [6.18, 0.78, 24.02], [9.18, 0.77, 22.82], [12.82, 6.15, 20.91], [6.6, 0.63, 20.81], [9.6, 1.16, 19.44], [7.74, 3.53, 31.62], [6.14, 6.28, 30.74], [9.31, 6.28, 29.82], [7.73, 3.52, 28.47], [6.14, 6.28, 27.41], [9.31, 6.28, 26.29], [7.74, 3.52, 25.16], [6.12, 6.32, 23.76], [9.6, 6.22, 23.15], [7.66, 3.72, 21.74], [6.23, 6.3, 19.93], [9.43, 6.26, 19.96]], "largest_force_eV_per_A": 0.077}, "notes_on_the_results": {"warnings": ["The joined cell has rearranged, moving an atom of Si in TiSi₂ by 1.5 Å, and another search could end elsewhere."]}, "run_times": ["structure search with the learned potential PET-MAD and D3 (108 atoms): 207 s on 16 vCPUs (AMD EPYC).", "r²SCAN+rVV10 relaxation of a slab in our DFT code, 5 runs (36 to 108 atoms): 50 to 426 s each on 16 vCPUs (AMD EPYC, Intel Xeon).", "r²SCAN+rVV10 single point of a slab in our DFT code, 5 runs (36 to 108 atoms): 19 to 210 s each on 16 vCPUs (AMD EPYC, Intel Xeon)."]}